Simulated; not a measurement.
{"material": "amorphous SiO₂/largely crystalline HfO₂ with an oxide layer of 75% Be and 25% Th", "family": "dipole layers between amorphous silica and largely crystalline hafnia", "design": {"dopant": "Be", "codopant": "Th", "share": 25}, "added_cations_1e14_per_cm2": {"Be": 5.44, "Th": 1.81}, "method": "Learned potentials made this structure. NEP89 quenched the two films, and PET-MAD relaxed them, and then, with every mass set to 25 u, melted the middle of the stack at 5000 K, held it at 3200 K for 4.5 ps, cooled it to 1400 K in 9 ps and then to 100 K, and relaxed it. r²SCAN at 500 eV (PAW, Γ point, dipole correction) then relaxed it for up to 12 steps, towards 0.12 eV/Å. Atoms tagged 0 stayed where the potentials put them, and those tagged 2 moved as one body. The undoped stacks' and crystalline oxides' values were calculated beforehand in the DFT code, with the same PAW files. A threshold shift is the vacuum step of a blank, which is the same stack with a layer of HfO₂, less this stack's.", "check_against_measurements": "This method missed its check: for six elements, differences between mean shifts were 0.32 V off, where 0.25 was allowed and predicting no change gives 0.44. That supports a large change's direction, and not its size. The other quantities are unchecked. No measured shift was compared for Be. No measured shift was compared for Th.", "limits": "There is no silicon channel, gate metal or fixed charge, and the layer was put at the interface by hand. The potentials have no explicit long-range electrostatics. PET-MAD's energies favour large dipoles more than r²SCAN's do, so it probably exaggerates differences between layers. The slab's free faces can set its gap. The melt's height is fixed by an assumed volume for each oxide, which the added thickness mostly repeats.", "note": "This is one small glass. Its step scatters from glass to glass by 0.6 to 1.2 V, depending on the layer, so only the mean of many is a prediction. A state's shares are as the DFT code divides it among the atoms, and another division would give other shares.", "zero_of_the_shifts": "The blank only adds HfO₂ to HfO₂, which should shift nothing, yet its vacuum step lies 0.26 ± 0.05 V from that of the stack with no layer, for an unknown cause. So the zero of these shifts is unsure by about that much, and those from the blank were mostly more negative than the measured ones. This layer's mean shift is negative from the blank and positive from the stack with no layer, so the calculation doesn't show which way it moves a threshold.", "threshold_shift_of_all_cells_V": {"mean": -0.109, "standard_error": 0.065, "cells": 127, "mean_from_the_stack_with_no_layer": 0.157}, "r2SCAN": {"vacuum_step_hafnia_less_silica_eV": -0.968, "slab_gap_eV": 4.206, "highest_filled_state_shares": {"O": 0.96, "Si": 0.0, "Hf": 0.04, "Be": 0.0, "Th": 0.0}, "lowest_empty_state_shares": {"O": 0.42, "Si": 0.0, "Hf": 0.58, "Be": 0.0, "Th": 0.0}, "threshold_shift_V": 0.017, "largest_force_left_eV_per_angstrom": 0.118, "dopants": {"Be": {"effective_coordination_number": 2.88, "oxygen_bond_angstrom": 1.544, "share_of_its_oxygens_on_Si": 0.64, "share_of_its_oxygens_on_Hf": 0.36}, "Th": {"effective_coordination_number": 5.92, "oxygen_bond_angstrom": 2.358, "share_of_its_oxygens_on_Si": 0.25, "share_of_its_oxygens_on_Hf": 0.83}}, "Si_O_Si_bridges": 42, "oxygens_on_one_Si": 12, "O_O_bonds": 0}, "structure_from_the_learned_potentials": {"cell_angstrom": [10.5, 10.5, 28.0], "elements": "O O O O Si O O Si O O O Si O O Si O O Si O O O O O O O O O O Si O Si O Si O O Si O Si O O O O Si O Si O O Si O O Si Si Si O O Si O O O O O Si Si O Si Si O Si Si Si O O O O O O O O O O Hf Hf Hf Hf Hf O Hf O O Hf Hf O O O O O O O O Hf O O O Hf Hf O Hf O O Hf Hf O Hf O O Hf O O O O O O Hf O O Hf Hf Hf O O Hf Hf Hf O Hf O O O O O O O O O O Be Be O O Be O Th O Be Be Be O O O Th O O", "tags": "010000101011000010001100101101100111011101101010101010001111111000110110212121212221211122121222221122121221111222212111122112112111222211111221111111111111111111", "positions_angstrom": [[1.927, 1.31, 7.583], [4.307, 1.446, 11.395], [3.949, 4.829, 5.812], [0.362, 1.265, 5.462], [1.901, 1.433, 5.95], [4.692, 8.739, 5.328], [4.812, 6.546, 14.285], [2.369, 4.428, 5.942], [9.415, 1.524, 11.431], [0.579, 6.617, 7.386], [1.351, 6.19, 11.484], [6.269, 7.014, 10.168], [9.398, 4.539, 7.163], [5.057, 4.369, 8.012], [8.849, 8.543, 6.007], [2.846, 0.21, 5.436], [8.414, 9.764, 12.297], [0.757, 1.27, 8.699], [10.086, 7.746, 5.286], [2.122, 8.178, 5.807], [6.847, 0.976, 11.146], [9.244, 6.081, 11.701], [7.41, 8.107, 5.374], [7.438, 3.297, 8.388], [5.651, 3.564, 10.528], [5.612, 6.641, 6.621], [5.078, 7.873, 9.415], [2.274, 8.313, 10.232], [5.364, 5.053, 6.582], [0.091, 3.908, 11.808], [2.523, 2.685, 13.374], [6.166, 9.104, 7.446], [8.04, 3.655, 6.911], [1.449, 1.794, 12.352], [10.482, 5.136, 9.473], [8.762, 8.618, 9.165], [9.86, 1.13, 7.895], [8.321, 0.334, 11.127], [3.255, 3.262, 9.702], [0.682, 2.452, 9.772], [2.357, 2.89, 5.388], [8.612, 10.179, 9.638], [9.039, 6.39, 13.28], [6.804, 4.389, 6.1], [0.249, 2.394, 11.328], [1.598, 4.3, 7.397], [3.534, 7.395, 12.165], [5.981, 8.136, 6.138], [2.355, 0.856, 16.737], [1.528, 5.65, 5.187], [4.156, 2.984, 10.977], [9.491, 1.085, 6.308], [6.292, 4.157, 9.179], [8.904, 10.156, 5.856], [3.611, 9.394, 7.634], [0.962, 7.053, 5.868], [4.309, 9.343, 15.699], [10.201, 8.148, 9.778], [7.6, 7.903, 9.983], [1.077, 10.441, 9.529], [6.76, 5.668, 9.352], [5.381, 0.302, 11.01], [2.692, 6.861, 10.858], [8.875, 8.168, 7.582], [4.966, 9.235, 8.525], [0.256, 5.11, 7.901], [3.323, 5.894, 9.764], [0.047, 5.356, 11.072], [3.306, 9.262, 6.034], [0.876, 9.091, 10.338], [5.162, 0.038, 9.414], [8.444, 2.309, 6.088], [2.652, 6.527, 22.751], [2.642, 10.358, 19.135], [2.648, 1.278, 22.754], [7.523, 6.28, 13.76], [6.15, 8.967, 22.81], [3.136, 2.559, 18.677], [4.397, 1.317, 20.8], [2.499, 5.093, 19.203], [9.651, 5.156, 21.28], [4.401, 2.571, 22.384], [0.902, 7.819, 22.381], [3.14, 2.808, 16.292], [7.899, 7.82, 22.381], [8.115, 3.658, 17.525], [0.79, 0.022, 18.126], [9.565, 10.267, 19.21], [7.9, 1.32, 20.799], [0.901, 2.569, 22.382], [1.171, 6.633, 18.6], [2.651, 8.968, 22.813], [9.131, 2.019, 15.405], [0.902, 4.041, 20.993], [0.896, 1.319, 20.798], [2.651, 3.719, 22.811], [9.649, 6.524, 22.752], [7.898, 6.57, 20.797], [6.569, 3.658, 15.139], [4.287, 0.897, 18.624], [6.149, 6.526, 22.751], [9.651, 3.715, 22.805], [0.125, 1.914, 18.21], [2.653, 10.406, 21.285], [1.313, 3.175, 18.997], [6.15, 1.278, 22.754], [6.15, 5.156, 21.28], [0.664, 0.239, 14.277], [1.484, 3.745, 17.083], [8.035, 5.783, 18.333], [6.443, 5.603, 15.244], [7.9, 9.293, 20.994], [6.15, 10.406, 21.284], [9.651, 8.964, 22.805], [6.151, 3.718, 22.808], [7.812, 9.733, 18.473], [4.398, 6.568, 20.794], [5.985, 10.36, 19.155], [7.534, 0.349, 16.942], [1.797, 3.496, 14.584], [8.208, 7.834, 18.022], [4.4, 4.041, 20.994], [4.4, 7.818, 22.382], [1.923, 8.287, 15.391], [9.628, 7.903, 13.633], [7.901, 2.571, 22.382], [7.2, 2.283, 16.468], [2.65, 10.251, 14.996], [4.4, 9.291, 20.995], [4.139, 4.483, 16.713], [4.39, 5.612, 18.277], [3.821, 7.51, 15.834], [9.652, 10.406, 21.282], [0.904, 9.292, 20.995], [2.651, 5.156, 21.281], [7.9, 4.043, 20.992], [9.894, 5.307, 19.101], [0.454, 6.123, 16.828], [2.725, 9.904, 13.015], [10.172, 10.16, 16.442], [3.454, 3.578, 12.366], [9.651, 1.274, 22.754], [0.9, 6.567, 20.797], [0.657, 8.432, 18.078], [3.07, 7.088, 17.746], [3.507, 4.585, 9.08], [1.277, 0.033, 12.814], [8.222, 5.896, 16.324], [0.474, 9.522, 11.866], [4.877, 6.783, 12.708], [5.083, 1.873, 17.016], [10.078, 4.05, 15.869], [5.085, 9.504, 11.869], [10.053, 0.737, 15.277], [3.722, 9.008, 12.26], [9.655, 9.055, 12.605], [3.392, 1.71, 14.399], [6.217, 5.265, 19.098], [9.993, 5.484, 14.225], [10.161, 7.96, 15.918], [5.886, 6.566, 11.631], [5.497, 6.674, 16.845]]}, "structure_after_r2SCAN": {"cell_angstrom": [10.5, 10.5, 28.0], "elements": "O O O O Si O O Si O O O Si O O Si O O Si O O O O O O O O O O Si O Si O Si O O Si O Si O O O O Si O Si O O Si O O Si Si Si O O Si O O O O O Si Si O Si Si O Si Si Si O O O O O O O O O O Hf Hf Hf Hf Hf O Hf O O Hf Hf O O O O O O O O Hf O O O Hf Hf O Hf O O Hf Hf O Hf O O Hf O O O O O O Hf O O Hf Hf Hf O O Hf Hf Hf O Hf O O O O O O O O O O Be Be O O Be O Th O Be Be Be O O O Th O O", "tags": "010000101011000010001100101101100111011101101010101010001111111000110110212121212221211122121222221122121221111222212111122112112111222211111221111111111111111111", "positions_angstrom": [[1.927, 1.31, 7.583], [4.405, 1.422, 11.397], [3.949, 4.829, 5.812], [0.362, 1.265, 5.462], [1.901, 1.433, 5.95], [4.692, 8.739, 5.328], [4.938, 6.215, 14.2], [2.369, 4.428, 5.942], [9.5, 1.504, 11.451], [0.579, 6.617, 7.386], [1.441, 6.149, 11.47], [6.325, 7.013, 10.139], [9.398, 4.539, 7.163], [5.057, 4.369, 8.012], [8.849, 8.543, 6.007], [2.846, 0.21, 5.436], [8.469, 9.768, 12.32], [0.757, 1.27, 8.699], [10.086, 7.746, 5.286], [2.122, 8.178, 5.807], [6.933, 0.972, 11.099], [9.344, 6.02, 11.69], [7.41, 8.107, 5.374], [7.438, 3.297, 8.388], [5.697, 3.584, 10.52], [5.612, 6.641, 6.621], [5.113, 7.876, 9.418], [2.342, 8.296, 10.239], [5.364, 5.053, 6.582], [0.218, 3.859, 11.827], [2.665, 2.546, 13.336], [6.166, 9.104, 7.446], [8.04, 3.655, 6.911], [1.565, 1.696, 12.311], [10.526, 5.096, 9.476], [8.82, 8.601, 9.167], [9.86, 1.13, 7.895], [8.401, 0.322, 11.137], [3.3, 3.226, 9.716], [0.726, 2.446, 9.771], [2.357, 2.89, 5.388], [8.698, 10.157, 9.654], [9.142, 6.308, 13.271], [6.804, 4.389, 6.1], [0.352, 2.343, 11.338], [1.598, 4.3, 7.397], [3.671, 7.298, 12.112], [5.981, 8.136, 6.138], [2.64, 0.562, 16.621], [1.528, 5.65, 5.187], [4.231, 2.954, 10.969], [9.491, 1.085, 6.308], [6.31, 4.177, 9.161], [8.904, 10.156, 5.856], [3.611, 9.394, 7.634], [0.962, 7.053, 5.868], [4.572, 9.085, 15.435], [10.271, 8.111, 9.731], [7.656, 7.9, 9.989], [1.094, 10.43, 9.525], [6.786, 5.691, 9.268], [5.474, 0.286, 10.979], [2.766, 6.826, 10.823], [8.875, 8.168, 7.582], [4.966, 9.235, 8.525], [0.256, 5.11, 7.901], [3.346, 5.878, 9.685], [0.146, 5.298, 11.072], [3.306, 9.262, 6.034], [0.929, 9.06, 10.319], [5.183, 0.049, 9.391], [8.444, 2.309, 6.088], [3.07, 6.186, 22.674], [3.08, 10.02, 19.042], [3.066, 0.936, 22.677], [7.641, 6.034, 13.722], [6.567, 8.626, 22.732], [3.427, 2.216, 18.566], [4.814, 0.976, 20.722], [2.909, 4.801, 19.122], [10.068, 4.815, 21.202], [4.818, 2.229, 22.307], [1.319, 7.478, 22.304], [3.458, 2.516, 16.288], [8.316, 7.479, 22.304], [8.481, 3.352, 17.486], [1.187, -0.286, 18.069], [9.965, 9.934, 19.147], [8.317, 0.979, 20.722], [1.318, 2.228, 22.305], [1.518, 6.314, 18.517], [3.068, 8.626, 22.736], [9.445, 1.77, 15.374], [1.319, 3.7, 20.916], [1.314, 0.977, 20.72], [3.068, 3.377, 22.734], [10.066, 6.183, 22.674], [8.315, 6.228, 20.72], [6.917, 3.347, 15.1], [4.695, 0.601, 18.591], [6.566, 6.185, 22.674], [10.068, 3.374, 22.728], [0.483, 1.587, 18.158], [3.07, 10.065, 21.208], [1.615, 2.901, 18.908], [6.567, 0.936, 22.677], [6.567, 4.815, 21.203], [0.88, 0.053, 14.237], [1.8, 3.49, 17.014], [8.424, 5.419, 18.261], [6.633, 5.278, 15.208], [8.317, 8.951, 20.916], [6.568, 10.065, 21.207], [10.068, 8.623, 22.728], [6.568, 3.377, 22.731], [8.22, 9.413, 18.401], [4.815, 6.226, 20.717], [6.385, 10.017, 19.091], [7.886, 0.047, 16.898], [1.911, 3.33, 14.526], [8.646, 7.516, 17.917], [4.817, 3.699, 20.917], [4.817, 7.477, 22.304], [2.171, 8.059, 15.285], [9.622, 7.849, 13.626], [8.318, 2.229, 22.305], [7.56, 1.987, 16.414], [2.884, 10.011, 14.864], [4.818, 8.949, 20.918], [4.544, 4.17, 16.657], [4.753, 5.376, 18.187], [4.066, 7.27, 15.714], [10.069, 10.064, 21.205], [1.321, 8.951, 20.918], [3.068, 4.814, 21.204], [8.317, 3.701, 20.915], [10.31, 4.912, 19.042], [0.667, 5.831, 16.779], [2.858, 9.791, 12.868], [10.489, 9.884, 16.428], [3.549, 3.525, 12.37], [10.068, 0.932, 22.677], [1.317, 6.226, 20.72], [1.045, 8.125, 18.019], [3.351, 6.772, 17.613], [3.557, 4.541, 9.078], [1.406, -0.101, 12.767], [8.4, 5.554, 16.263], [0.514, 9.446, 11.853], [4.979, 6.582, 12.666], [5.415, 1.562, 16.964], [10.39, 3.832, 15.723], [5.231, 9.455, 11.8], [10.334, 0.481, 15.295], [3.88, 8.907, 12.153], [9.692, 9.02, 12.625], [3.567, 1.558, 14.317], [6.595, 4.996, 18.999], [10.186, 5.493, 14.217], [10.422, 7.696, 15.87], [5.998, 6.488, 11.587], [5.743, 6.468, 16.736]]}, "run_times": ["melt and quench of 2 cells with the learned potential PET-MAD, 64 runs (162 atoms): 2,350 to 7,315 s each on 4 vCPUs (AMD EPYC, Intel Xeon).", "r²SCAN relaxation, 128 runs (162 atoms): 141 to 1,270 s each on 16 vCPUs (AMD EPYC, Intel Xeon).", "HSE06 single point, 4 runs (162 atoms): 645 to 1,052 s each on 16 vCPUs (AMD EPYC, Intel Xeon)."]}